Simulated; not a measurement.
{"formula": "Pu2Ti2O7", "space_group": "C2/m", "property": "effective masses", "method": {"name": "r²SCAN without spin–orbit coupling or phonons, as the bare bands' conductivity masses, averaged over each edge's carriers at 300 K", "program": "The DFT code and BoltzTraP2 26.3.1"}, "notes": ["A carrier's mass is the harmonic mean over directions.", "The distance to the next band is the least at one k-point, among the states within 0.1 eV of the edge.", "The masses are averaged over magnetic domains.", "The moments are held in their order, which a real crystal may have lost at 300 K. Another order, even of nearly the same energy, can halve or double a heavy mass.", "Values are capped at 50 mₑ. A heavier mass is only rough, and the interpolation's noise can make it far too light.", "In reality an actinide's 5f bands are much changed by spin–orbit coupling and by correlation, which are left out, so the figures for any edge that is made of them are only a rough guide.", "The remaining notes are on the crystal's structure and ground state.", "A partly filled 5f shell has several states in r²SCAN, and a calculation can end in one that is up to 0.1 eV per atom above the lowest, with another gap and another ranking of the magnetic orders.", "r²SCAN puts the filled 5f levels of plutonium too high and the empty ones too low, so the real gap may be much wider than r²SCAN's, as it was by 1.5 to 2 eV in our tests of three dioxides.", "With spin–orbit coupling a gap in r²SCAN is usually too narrow, so it needn't be nearer the real one than the gap without.", "r²SCAN can choose the wrong magnetic order, or give one to a crystal that really has none."], "caution": "Some of these results are doubtful; see the notes after them.", "values": {"electron_mass_mₑ": 6.6, "electron_masses_by_direction_mₑ": {"at 10° from [101]": 3.9, "along b": 6.7, "at 8° from [10−1]": 22}, "electron_density_of_states_mass_mₑ": 6.4, "effective_density_of_conduction_states_at_300_K_per_cm3": 4.1e+20, "distance_to_the_next_conduction_band_of_its_spin_eV": 0.03, "hole_mass_mₑ": "over 50", "hole_masses_by_direction_mₑ": {"at 6° from [101]": "over 50", "along b": "over 50", "at 22° from c": "over 50"}, "hole_density_of_states_mass_mₑ": 22, "effective_density_of_valence_states_at_300_K_per_cm3": 2.5e+21, "distance_to_the_next_valence_band_of_its_spin_eV": 0.02}, "structure": {"cell": {"a": 7.107, "b": 9.609, "c": 5.201, "beta": 101.6}, "sites": [["Pu", "4g", 0, 0.3077, 0], ["Ti", "4i", 0.2355, 0, 0.4082], ["O", "2c", 0, 0, 0.5], ["O", "4i", 0.4096, 0, 0.7219], ["O", "8j", 0.2398, 0.1579, 0.2147]], "relaxed_in": "r²SCAN", "starting_structure": "a calculated one from the Open Quantum Materials Database"}, "ground_state": {"method": "r²SCAN", "program": "dft", "energy_above_hull_meV_per_atom": 94, "magnetic_order": "antiferromagnetic"}, "notes_on_the_results": {"notes": ["Holes: 58 mₑ at 6° from [101], 82 along b and 330 at 22° from c, with a harmonic mean of 92. Their density-of-states mass, with all bands and valleys, is 21.7 mₑ. At the edge's own wavevector, the next band of its spin lies 0.08 eV lower. Among the states within 0.1 eV of the edge, that vertical distance falls to about 0.02 eV.", "HSE06 puts a band edge in another valley, so the masses may differ from these.", "The gap of these bands, 0.82 eV, is well under HSE06's, 3.04, so their edges may be other states than the real ones, or have other shapes.", "The magnetic cell is twice as large as the crystal's primitive cell. That folds the bands, so the next band can be the same one, brought from another wavevector.", "The remaining notes are on the crystal's structure and ground state.", "The crystal lies 94 meV per atom above another structure of this formula, one built by analogy in space group Fd-3m.", "The ground state's moments on plutonium are the spins alone, without the orbital moments that spin–orbit coupling brings. The real moments on plutonium, and their order, may be quite different, or they may vanish."], "on_the_method": {"known_error": "We have no test on magnets or on bands as narrow as its electrons' and holes', whose masses depend strongly on the functional, and whose real carriers often hop as small polarons."}}, "run_times": {"this_property": ["r²SCAN single point with band energies, 4 runs (22 atoms, 120 k-points, spin-polarised): from 2.0 min (bands at 85 k-points) to 4.7 min (bands at 320 k-points) on 16 vCPUs (Intel Xeon), summing to 16 min.", "BoltzTraP2, band interpolation and Boltzmann transport (22 atoms, 18 bands, 348 irreducible k-points): 10 s on 4 vCPUs (Intel Xeon).", "Together these used 4.2 vCPU-hours."]}}